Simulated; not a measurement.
{"material": "R-3c AlF₃(10-14) on Pm-3m FeCo(110)", "what": "A dielectric film's permittivity, and the inverse capacitance of its ideal interface, calculated in r²SCAN+rVV10", "check_against_measurements": "The interface capacitance from this method failed its check against measurements, so it is only an ideal, abrupt interface's and shouldn't be taken for a real device's. On six measured capacitors it did worse than guessing, being about 60 m²/F too low for two of amorphous Al₂O₃, for which sapphire stood in, and from 7 too low to 9 too high for the others. The permittivities were far better than guessing, but also missed the bars that were set beforehand: the static one through a few crystals with soft modes, and the electronic one narrowly.", "cell": {"method": "Both lattices are from r²SCAN+rVV10 in VASP, and the electrode is strained to fit the film. This is the pair's smallest fit, whose faces needn't be those that would grow. The learned potential PET-MAD, with D3's dispersion, relaxed 32 placings and chose the endings and how the two lie. The potential has no spin, so it held the electrode rigid, with stand-ins for any Fe or Co. r²SCAN+rVV10 in our DFT code then relaxed the stack to 0.01 eV/Å, within any symmetry that it nearly had, and with the electrode's last 3 Å held where that potential left it. In DFT the electrode started as a ferromagnet. It wasn't searched for unstable modes, and nothing tests whether the two would react.", "film": {"bulk_lattice_lengths_A": [4.795, 4.795, 12.48], "atoms": 72, "thickness_between_outer_atoms_A": 22.1, "plane_at_the_interface_before_relaxing": "2 F"}, "electrode": {"bulk_lattice_lengths_A": [2.828, 2.828, 2.828], "atoms": 30, "thickness_between_outer_atoms_A": 8.2, "plane_at_the_interface_before_relaxing": "3 Fe and 3 Co", "strain_in_the_plane": "−0.0% and −2.1%"}, "shortest_distance_across": "2.00 Å, from the electrode's Fe to the film's F"}, "definitions": "The permittivity is along the film's normal. For a film of thickness t, 1/C per area is t/(ε ε₀) plus this one interface's inverse capacitance, and a capacitor's other interface adds its own. t counts from where the film would begin if all its atoms had the density of its middle, and each Å by which that plane is moved into the film adds 11.29/ε m²/F. A negative value only means that the film acts thinner than t. The added oxide thickness is the same quantity in Å of SiO₂. The electrode's imperfect screening is included. A small part of that, the Fermi level's rise within its bands, was worked out from its levels outside the program. Here t counts from 1.39 Å above the electrode's highest atom. Our DFT code's own output counts t from the input's dielectric_boundary, midway between the two sides, and lacks that small part, so it prints another value.", "with_relaxed_ions": {"method": "r²SCAN+rVV10, on 6×4 k-points with 0.15 eV of Gaussian smearing. A charged sheet over the film draws in 3×10¹² electrons per cm², and the values come from a straight line through the potential's change in the film. The ions relax in its field, at 0 K, with the film free along its normal and in shear but clamped in its plane. Constant forces cancel those that the first relaxation left.", "program": "Our DFT code (PAW, 500 eV)", "known_error": "The permittivity was a median of 4% from measurements at room temperature, on 39 crystals, but four of the five measured above 30 came out 18 to 110% too high. The inverse capacitance failed its check, and in trials on about 40 stacks a thicker film, a tighter relaxation or an electrode's finer k-mesh moved it by up to 0.8 m²/F, but for one that then fell into another structure.", "warnings": ["Some of these results are doubtful; see the notes after them."], "moment_of_the_cell_bohr_magnetons": 70.5, "errors_from_the_lines_bend_and_any_leak_alone": {"permittivity": 0.06, "inverse_capacitance_m2_per_F": 0.3}, "static_permittivity": 4.99, "inverse_interface_capacitance_m2_per_F": -4.9, "added_oxide_thickness_A": -1.7, "notes_on_the_results": {"warnings": ["The gate stack's results may be inaccurate because the permittivity varies by 1.3% near the middle of the film. Use a thicker film of one material."]}}, "with_frozen_ions": {"method": "r²SCAN+rVV10, on 6×4 k-points with 0.15 eV of Gaussian smearing. A charged sheet over the film draws in 3×10¹² electrons per cm², and the values come from a straight line through the potential's change in the film. The ions are frozen.", "program": "Our DFT code (PAW, 500 eV)", "known_error": "The permittivity was 5% too high on average, against 36 measured crystals. This inverse capacitance wasn't compared with measurements. A k-mesh twice as fine moved it by up to 0.3 m²/F on ten electrodes. VASP repeated it within 0.5 on five of the six stacks that had a value in both codes.", "moment_of_the_cell_bohr_magnetons": 70.5, "errors_from_the_lines_bend_and_any_leak_alone": {"permittivity": 0.002, "inverse_capacitance_m2_per_F": 0.06}, "electronic_permittivity": 1.99, "inverse_interface_capacitance_m2_per_F": -1.0, "added_oxide_thickness_A": -0.3}, "bulk_crystal": {"method": "The dielectric response of the film's bulk crystal in r²SCAN+rVV10, along the film's normal, at 0 K and in a fixed cell", "program": "our DFT code", "known_error": "Against measurements, the electronic value was 5% too high on average (41 crystals). The static one was a median of 5% off (43), but up to 60% too high where a mode is soft, and over three times too high in rutile.", "pressure_at_this_lattice_GPa": 0.3, "static_permittivity": 4.94, "electronic_permittivity": 1.98}, "structure": {"about": "As relaxed above. The first 72 atoms are the film's.", "cell_in_the_plane_A": [[4.795, 0.0], [0.0, 6.925]], "symbols": "F F Al Al F F F F F F Al Al F F F F F F Al Al F F F F F F Al Al F F F F F F Al Al F F F F F F Al Al F F F F F F Al Al F F F F F F Al Al F F F F F F Al Al F F F F Fe Co Fe Co Fe Co Fe Co Fe Co Fe Co Fe Co Fe Co Fe Co Fe Co Fe Co Fe Co Fe Co Fe Co Fe Co", "positions_A": "0.98 1.31 38.09; 3.98 4.78 38.09; 4.81 4.52 36.69; 0.15 1.06 36.69; 0.58 6.24 36.62; 4.38 2.77 36.63; 3.41 0.63 35.85; 1.55 4.10 35.85; 3.88 4.81 35.22; 1.07 1.35 35.22; 2.51 0.88 34.28; 2.44 4.35 34.28; 2.98 2.62 34.26; 1.98 6.09 34.26; 0.99 3.93 33.33; 3.97 0.46 33.33; 1.57 1.14 32.76; 3.39 4.60 32.76; 4.86 4.19 31.80; 4.90 0.72 31.80; 0.57 5.91 31.80; 4.39 2.45 31.80; 3.44 0.31 30.82; 1.52 3.77 30.81; 3.92 4.45 30.29; 1.03 0.98 30.29; 2.48 0.57 29.31; 2.47 4.03 29.30; 2.97 2.30 29.31; 1.99 5.77 29.31; 1.03 3.62 28.31; 3.93 0.16 28.32; 1.53 0.84 27.80; 3.43 4.30 27.80; 4.88 3.89 26.81; 4.88 0.43 26.81; 0.57 5.62 26.81; 4.39 2.16 26.81; 3.43 0.01 25.82; 1.53 3.48 25.81; 3.93 4.15 25.30; 1.03 0.69 25.30; 2.48 0.28 24.31; 2.48 3.74 24.31; 2.97 2.01 24.31; 1.99 5.47 24.31; 1.04 3.33 23.32; 3.93 -0.13 23.33; 1.52 0.54 22.81; 3.44 4.00 22.80; 4.89 3.59 21.81; 4.86 0.13 21.82; 0.57 5.33 21.81; 4.39 1.87 21.81; 3.39 6.64 20.87; 1.56 3.19 20.84; 3.95 3.85 20.29; 1.01 0.39 20.31; 2.46 -0.03 19.33; 2.51 3.43 19.31; 2.97 1.70 19.32; 2.01 5.16 19.29; 1.02 2.99 18.40; 3.98 6.51 18.47; 1.51 0.23 17.79; 3.47 3.65 17.77; 0.17 3.24 16.85; 4.80 6.67 16.89; 0.62 4.99 16.88; 4.41 1.52 16.75; 3.28 6.17 16.18; 1.67 2.85 16.00; 3.17 6.09 6.00; 0.77 6.09 6.00; 4.76 4.94 8.02; 3.97 0.32 8.02; 3.16 6.09 10.04; 0.77 6.09 10.03; 4.76 4.94 12.06; 3.96 0.32 12.04; 3.19 6.08 14.18; 0.79 6.13 13.94; 4.76 1.48 6.00; 2.37 1.48 6.00; 1.57 0.32 8.02; 0.77 2.63 8.02; 4.76 1.48 10.04; 2.37 1.48 10.03; 1.57 0.32 12.04; 0.77 2.63 12.03; 4.74 1.46 14.05; 2.38 1.47 13.91; 1.57 3.79 6.00; 3.97 3.79 6.00; 3.17 2.63 8.02; 2.37 4.94 8.02; 1.57 3.79 10.04; 3.97 3.79 10.03; 3.16 2.64 12.04; 2.37 4.94 12.05; 1.57 3.81 14.12; 3.98 3.76 13.93"}, "run_times": ["structure search with the learned potential PET-MAD and D3 (102 atoms): 571 s on 16 vCPUs (AMD EPYC).", "r²SCAN+rVV10 relaxation of the stack in our DFT code (102 atoms): 664 s on 32 vCPUs (AMD EPYC).", "r²SCAN+rVV10 gating of the stack with frozen ions in our DFT code (102 atoms): 718 s on 32 vCPUs (AMD EPYC).", "r²SCAN+rVV10 gating of the stack with relaxed ions in our DFT code (102 atoms): 3,383 s on 60 vCPUs (Intel Xeon).", "r²SCAN+rVV10 dielectric response of the bulk crystal in our DFT code (8 atoms): 24 s on 16 vCPUs (AMD EPYC)."]}